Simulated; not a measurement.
{"formula": "C12H14CaN8", "space_group": "P2_1/c", "property": "orbital make-up of the electronic states", "method": {"name": "r²SCAN+rVV10, with Löwdin's projections of the states", "program": "our DFT code", "known_error": "In our tests on 61 crystals, our DFT code and VASP agreed within 0.05 eV on a centre and 1 point on a share nine times in ten, but another choice of orbitals often changes a share by 10 to 60% of itself, and typically moves a centre by 0.1 eV, or by 0.3 for an early metal's d and 0.7 for a metal's p."}, "notes": ["Our DFT code projects the states on free atoms' orbitals, made orthogonal by Löwdin's method, and our own script averages over energy, so counts and shares are approximate.", "A shell's centre is the mean energy of the middle 80% of its filled states, over all its element's atoms, and its marks are the means around their 10% and 90% points. Its count includes its share of the bonds, so a formally empty shell has one too.", "Energies are from the valence-band top, and states are counted down to −12 eV. A shell may have gaps between its marks, so its centre is a mean and needn't be a level. Weight in a distant band can pull a mark far out, and the centre too.", "The shares of the highest filled and the lowest empty state are means over any states that are degenerate with them. Those within 0.3 eV can differ, since a flatter band nearby can outweigh that state.", "The rest of the states lies in shells that aren't named, such as most elements' outer s, or in no orbital, as between the atoms. Most metals' empty p shells aren't projected on, so their neighbours' counts and shares take in part of that weight.", "The empty d shell of Ca is projected on for the shares, and not for the counts.", "The d shell of Ca is wide enough to take in part of the neighbours' states, so its weight in the filled states can be too high.", "The remaining notes are on the crystal's structure and ground state.", "The gap in r²SCAN+rVV10 is typically 20 to 30% too narrow, by our tests."], "caution": "Some of these results are doubtful; see the notes after them.", "values": {"filled_shells": {"C 2p": {"electrons_per_atom": 2.7, "centre_eV": -4.95, "lower_mark_eV": -9.6, "upper_mark_eV": -0.5}, "N 2p": {"electrons_per_atom": 3.7, "centre_eV": -4.24, "lower_mark_eV": -9.9, "upper_mark_eV": -1.3}, "H 1s": {"electrons_per_atom": 0.7, "centre_eV": -6.91, "lower_mark_eV": -10.2, "upper_mark_eV": -4.2}}, "shares_within_0.3_eV_of_the_valence_band_top_percent": {"C 2p": 89, "N 2p": 9, "the rest": 1}, "shares_within_0.3_eV_of_the_conduction_band_bottom_percent": {"C 2p": 54, "N 2p": 33, "Ca 3d": 2, "H 1s": 2, "the rest": 9}, "shares_of_the_highest_filled_state_percent": {"C 2p": 89, "N 2p": 9, "the rest": 1}, "shares_of_the_lowest_empty_state_percent": {"C 2p": 52, "N 2p": 31, "Ca 3d": 3, "H 1s": 3, "the rest": 11}}, "structure": {"cell": {"a": 8.862, "b": 8.554, "c": 10.191, "beta": 114.61}, "sites": [["Ca", "2a", 0, 0, 0], ["C", "4e", 0.0912, 0.2216, 0.7619], ["C", "4e", 0.1972, 0.0658, 0.3729], ["C", "4e", 0.2081, 0.1784, 0.4734], ["C", "4e", 0.2797, 0.6949, 0.1713], ["C", "4e", 0.3627, 0.6623, 0.5402], ["C", "4e", 0.4308, 0.6371, 0.1881], ["N", "4e", 0.1222, 0.1301, 0.2374], ["N", "4e", 0.14, 0.1849, 0.9019], ["N", "4e", 0.2387, 0.6791, 0.5791], ["N", "4e", 0.4815, 0.7297, 0.1044], ["H", "4e", 0.032, 0.1384, 0.6758], ["H", "4e", 0.1968, 0.654, 0.2171], ["H", "4e", 0.2385, 0.5544, 0.889], ["H", "4e", 0.2581, 0.1704, 0.5895], ["H", "4e", 0.3696, 0.574, 0.4674], ["H", "4e", 0.4154, 0.2101, 0.4143], ["H", "4e", 0.5057, 0.5407, 0.249]], "relaxed_in": "r²SCAN+rVV10", "starting_structure": "a measured one from the Crystallography Open Database"}, "ground_state": {"method": "r²SCAN+rVV10", "program": "our DFT code", "energy_above_hull_meV_per_atom": 163, "magnetic_order": "none"}, "notes_on_the_results": {"notes": ["What a shell has below the lowest energy that is counted, as in the 2s bands of N, O and F, is left out, so its count can be short. That limit may run through a band here, so the marks and centres of H 1s may depend on it."]}, "run_times": {"this_property": ["Our DFT code, r²SCAN+rVV10 single point with density of states, 2 runs (70 atoms, 3×3×3 k-mesh, 294-point k-mesh for the density of states): 95 s to 2.0 min each on 16 vCPUs (AMD EPYC).", "Of these, the runs added for the analysis of the shells (methods run: r²SCAN+rVV10) used 32 vCPU-minutes.", "Of these, the runs added for the analysis of the band edges (methods run: r²SCAN+rVV10) used 25 vCPU-minutes.", "A calculation may also rest on runs that weren't added for it."]}}